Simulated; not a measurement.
{"formula": "AgCdScBr6", "space_group": "P-31c", "property": "relaxed structure and formation energy", "method": {"name": "r²SCAN+rVV10", "program": "dft"}, "notes": ["A learned potential took the relaxation's first steps, and DFT finished it. No distortion of lower symmetry was looked for, except any that an order of spins or orbitals brings, so the crystal may be unstable against one.", "The hull is built from a list of measured and predicted phases of these elements, in the same method. Most of those were relaxed by a learned potential and then loosely by DFT, which in a few left the potential's cell as it was.", "In our tests the cohesive energies of 22 transition metals missed by 0.4 eV per atom on average, and a compound carries its elements' errors in proportion.", "Our list of phases has no other structure of this formula, so none was compared.", "r²SCAN+rVV10 puts Cu's and Ag's filled d levels too high, so such a compound's gap is typically 1 to 2 eV too narrow, and can close."], "structure": {"cell": {"a": 6.82, "c": 12.528}, "sites": [["Ag", "2b", 0, 0, 0], ["Cd", "2c", "1/3", "2/3", 0.25], ["Sc", "2d", "2/3", "1/3", 0.25], ["Br", "12i", 0.0128, 0.3546, 0.6266]], "relaxed_in": "r²SCAN+rVV10", "before_relaxation": {"source": "a calculated one from the Alexandria database", "space_group": "P-31c", "cell": {"a": 6.934, "c": 12.822}, "sites": [["Ag", "2b", 0, 0, 0], ["Cd", "2c", "1/3", "2/3", 0.25], ["Sc", "2d", "2/3", "1/3", 0.25], ["Br", "12i", 0.0149, 0.3571, 0.6286]]}}, "values": {"formation_energy_eV_per_atom": -1.285, "energy_above_hull_meV_per_atom": 29, "cohesive_energy_eV_per_atom": 3.24, "band_gap_eV": 2.72, "gap_is_direct": false, "least_direct_gap_eV": 2.77, "density_g_per_cm3": 4.9, "volume_Å3_per_atom": 28.03, "magnetic_order": "none", "dimensions_of_bonding": 3, "is_polar": false, "nearest_neighbours_Å": {"Sc–Br": 2.65, "Cd–Br": 2.76, "Ag–Br": 2.86}, "neighbours": {"Ag": "6 Br at 2.86 Å [AgBr₆ octahedron]", "Cd": "6 Br at 2.76 Å [CdBr₆ octahedron, angles 85 to 92°]", "Sc": "6 Br at 2.65 Å [ScBr₆ octahedron]", "Br": "1 Sc at 2.65 Å, 1 Cd at 2.76 Å and 1 Ag at 2.86 Å"}, "shortest_distances_of_other_pairs_Å": {"Cd–Sc": 3.94}, "lowest_mixture_of_other_formulas": [{"formula": "ScBr3", "space_group": "R-3", "share_of_atoms": 0.444, "formation_energy_eV_per_atom": -1.954, "structure_is_by_analogy": true}, {"formula": "CdBr2", "space_group": "P6_3mc", "share_of_atoms": 0.333, "formation_energy_eV_per_atom": -1.048, "structure_is_from": "the Materials Project"}, {"formula": "AgBr", "space_group": "Fm-3m", "share_of_atoms": 0.222, "formation_energy_eV_per_atom": -0.436, "structure_is_from": "the Materials Project"}], "energy_above_that_mixture_meV_per_atom": 29}, "notes_on_the_results": {"notes": ["Through its 6 Br, Ag shares corners with 6 Cd and 6 Sc. Through its 6 Br, Cd shares edges with 3 Sc, and corners with 6 Ag. Through its 6 Br, Sc shares edges with 3 Cd, and corners with 6 Ag.", "The formation energy is relative to fcc Ag, hcp Cd, hcp Sc (ferromagnetic in r²SCAN+rVV10, unlike the real metal; the moments lower that metal by about 40 meV per Sc atom) and solid Br₂.", "No moments survive from a start with parallel spins.", "The band gap is indirect, from a point near k = (0.27, 0.24, 0.49) to Γ. The least direct gap lies at Γ. Here k is in the reciprocal axes of the conventional cell."], "on_the_method": {"known_error": "On compounds with a large volume per atom in our tests, it missed measured formation enthalpies by 0.06 eV per atom and volumes by 1.7% on average. Its competing phases and elements may have used any of our builds. Put on one zero, their energies agreed within 0.13 meV per atom in nine of ten, but about one magnetic run in fifty ended in another state."}}, "run_times": {"relaxation_and_ground_state": ["The learned potential PET-MAD, first guess at the structure, which DFT may not use (18 atoms): 5 s on 4 vCPUs (AMD EPYC).", "r²SCAN+rVV10 single point, 2 runs (18 atoms): 25 s (32 k-points, spin-polarised) and 28 s (75 k-points) on 4 vCPUs (Intel Xeon).", "r²SCAN+rVV10 relaxation (18 atoms, 32 k-points, 6 steps): 6 s on 16 vCPUs (AMD EPYC).", "r²SCAN+rVV10 single point with band energies, 3 runs (18 atoms, 32 k-points): from 10 s (bands at 42 k-points) to 21 s (bands at 33 k-points) on 16 vCPUs (Intel Xeon), summing to 45 s.", "Together these used 17 vCPU-minutes."]}}